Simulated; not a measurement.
{"formula": "BaCr2Nb2O11", "space_group": "C2", "property": "refractive index and optical absorption", "method": {"name": "r²SCAN+U by independent particles, moved to HSE06's gap, without excitons, local fields, phonons or spin–orbit coupling", "program": "dft", "known_error": "We have no test on magnets, and in our tests on 54 other crystals with direct gaps over 1.2 eV, it missed the refractive index measured below the gap by 3% on average."}, "notes": ["The onsets share the error of HSE06's gap. In our tests on 44 magnetic insulators of 3d metals, HSE06 missed the measured gap, mostly an edge of absorption, by 0.7 eV on average, and was usually too wide.", "The remaining notes are on the crystal's structure and ground state.", "r²SCAN+U can choose the wrong magnetic order, or give one to a crystal that really has none.", "With a U, an order of the d orbitals can distort a crystal far more than it really does."], "caution": "Some of these results are doubtful; see the notes after them.", "values": {"refractive_index_at_long_wavelengths": 2.16, "electronic_permittivity": 4.66, "refractive_index_at_589_nm": 2.46, "refractive_index_at_589_nm_by_polarisation": {"at 47° from a": 2.43, "along b": 2.47, "at 28° from c": 2.47}, "birefringence_at_long_wavelengths": 0.025, "birefringence_at_589_nm": 0.046, "abbe_number": null, "onset_of_direct_absorption_at_1_per_μm_eV": 2.24, "onset_above_band_gap_eV": 0.04, "onset_of_direct_absorption_at_10_per_μm_eV": 2.31, "direct_absorption_at_589_nm_per_μm": 0, "efficiency_of_an_ideal_solar_cell_0.5_μm_thick_by_direct_absorption_percent": 12.6}, "structure": {"cell": {"a": 9.492, "b": 5.502, "c": 9.954, "beta": 108.29}, "sites": [["Ba", "2a", 0, 0, 0], ["Cr", "4c", 0.105, 0.5207, 0.8062], ["Nb", "4c", 0.1288, 0.015, 0.3947], ["O", "2b", 0, 0.0994, 0.5], ["O", "4c", 0.003, 0.2719, 0.2351], ["O", "4c", 0.0082, 0.7819, 0.7314], ["O", "4c", 0.1642, 0.5748, 0.9755], ["O", "4c", 0.2386, 0.7896, 0.5204], ["O", "4c", 0.242, 0.9886, 0.2499]], "relaxed_in": "r²SCAN+U (U = 1 eV on Cr)", "starting_structure": "a calculated one from the Open Quantum Materials Database"}, "ground_state": {"method": "r²SCAN+U", "program": "dft", "energy_above_hull_meV_per_atom": 96, "magnetic_order": "antiferromagnetic"}, "notes_on_the_results": {"notes": ["Every transition is moved up by 1.57 eV, which makes the least direct gap 2.24 eV, as in HSE06. The band gap in HSE06 is 2.20 eV, and without phonons nothing is absorbed between the two.", "The transition across r²SCAN+U's least direct gap is weak: its Kane energy 2|p|²/m is 0.02 eV, as a mean over polarisations. No transition at that point up to 3.0 eV higher has a mean Kane energy of 1 eV. But absorption is strong just above that gap, so the transition across the least direct gap doesn't describe the edge.", "The polarisations' onsets lie close together: their spread, from where one reaches 1 per μm to where all do, is 0.02 eV.", "Up to 9 eV, the mean ε₂, smoothed by 0.1 eV, has peaks of 3.1 at 2.4 eV, 2.0 at 3.6 eV, 1.9 at 4.8 eV and 6.4 at 6.3 eV.", "The mean index doesn't rise from 656 nm to 486, where it is 2.33 and 1.51, so it has no Abbe number.", "Sunlight (AM1.5G) offers 10.7 mA/cm² above the band gap of 2.20 eV, of which a film 500 nm thick on a mirror, with no reflection at its front, absorbs 7.2. With only the radiative loss of a perfect absorber with that gap, a film's efficiency would be 12.6%. That is as uncertain as the absorption near the edge.", "The shift exceeds the gap that it corrects, so the strength of the absorption near the edge is uncertain. Where that absorption is strong, the index is uncertain too, even at long wavelengths. In a magnet one shift for all transitions is crude, and those within an ion's own shell, which colour many such crystals, are missing.", "The remaining notes are on the crystal's structure and ground state.", "The crystal's relaxation began in space group R-3m with 16 atoms in the primitive cell, and didn't keep that symmetry.", "In our tests on oxides of tetravalent or pentavalent Cr, so narrow a gap in r²SCAN with a U was typically a quarter of HSE06's. So it may be several times too narrow, though the only one that we could set against measurement was too wide."]}, "run_times": {"this_property": ["HSE06 single point with band energies (32 atoms, 16 k-points, bands at 5 k-points, spin-polarised): 1.8 min on 16 vCPUs (AMD EPYC).", "r²SCAN+U single point with independent-particle optics (32 atoms, 96 k-points, 282 bands, k·p interpolation between the k-points, spin-polarised): 4.0 min on 16 vCPUs (AMD EPYC).", "r²SCAN+U single point with independent-particle optics (32 atoms, 96 k-points, 1 k-point for the optics, 92 empty bands, spin-polarised): 2.7 min on 16 vCPUs (AMD EPYC).", "Together these used 2.3 vCPU-hours."]}}